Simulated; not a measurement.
{"step": "Rh(C2H4)(Cp)* → Rh(Cp)* + C2H4*", "abbreviations": {"Cp": "cyclopentadienyl, C5H5"}, "face": "RhAl(110)", "about": "Part of a network of reactions for the thermal atomic layer deposition of RhAl on itself. The slab was cut from the crystal at rev-vdW-DF2's lattice (a = 2.990 Å), and is 6.4 Å thick, with its lowest 50% of atoms held and Al and Rh outermost. In rev-vdW-DF2 it had the lowest surface energy of 8 endings of 5 low-index faces that aren't polar, each in its smallest cell, at chemical potentials midway between those of the film's equilibria with its two neighbouring solids. In rev-vdW-DF2's tests of this slab with Cl, CO and an adatom, a finer k-mesh than the energies' moved an energy of adsorption by up to 0.04 eV (2.3%), a wider cell (where the site was the same) by 0.009 eV (0.5%), and more held layers by 0.06 eV (3.7%), where the percentages are of those energies' mean size.", "method": "Plane-wave PAW DFT in our DFT code. rev-vdW-DF2 made the structures and vibrations, from starts that learned potentials proposed, and r²SCAN+rVV10, optB88-vdW and RPBE are single points on those structures. optB88-vdW is close kin to rev-vdW-DF2, so their agreement shows little, and RPBE has no dispersion, so it binds large fragments too weakly. A star marks what is adsorbed. Each fragment is alone in its cell on a clean face, where a film that grows is crowded and rough. Energies are electronic, with no zero-point energy unless they say so. The slab is Al32Rh32, with its lowest 32 atoms held, in a cell of 1.01 nm² by 25 Å, with a dipole correction. Its k-mesh is 2×2 shifted for structures and 3×3 for energies, which are extrapolated from a Gaussian smearing of 0.2 eV. Each energy had a search for lower electronic states. rev-vdW-DF2's also tested for a magnet, and the other methods have spin only where it found one. Wavenumbers are with the slab held still, so by the reduced mass the stretch of a bond to one of its atoms is too low, by up to about half where that atom is much the lighter. Reactants and products are each at their lowest found, and apart, from runs that aren't among those timed here. Atoms count as bonded within 1.22 times the sum of their covalent radii plus 0.1 Å, and hollows of different stacking aren't told apart.", "search": "The learned potential PET-MAD began 32 scans, and refined the lowest, which it also tried at 24 other places. Another learned potential climbed from 32 copies of the lowest tops. A second search began from a low pose of Rh(C2H4)(Cp)* that DFT had relaxed. DFT tried 2 of the lowest paths, and a lower one may exist. Moves between sites and conformers are taken to be faster than the step. One calculator jumped between all these structures, which is the likely cause of any warning on its trajectory's energy.", "known_errors": ["Against 15 barriers of small molecules on Ru, Rh, Ir and NiAl, derived from measurements (three are those of functionals that match molecular beams, one of them RPBE), the mean absolute error was 0.41 eV (46% of the mean size) in rev-vdW-DF2, 0.50 (55%) in r²SCAN+rVV10, 0.35 (39%) in optB88-vdW and 0.16 (18%) in RPBE. On average rev-vdW-DF2 put the 7 from the gas 0.56 eV (77%) too low, the 5 splittings on the surface 0.29 eV (31%) too low and the 3 recombinations 0.28 eV (22%) too high. In rev-vdW-DF2, 29 differences between them of over 0.2 eV (0.87 on average) were 58% off, and 86% had the right sign. So rev-vdW-DF2 missed our pass mark (0.2 eV and 25%, with differences under 50% off and 85% right in sign). RPBE met it. Trends between faces are barely tested. No measured case had a halogen, a precursor or a large ligand, or was on Mo or a silicide.", "In all 26 whole reactions that were checked against tabulated enthalpies (of metal halides, carbonyls and RuO₄), all four methods put the way from the gaseous precursor to the film too far uphill, by a mean 1.6 to 1.9 eV a molecule (47% to 57% of the mean size). Their spread doesn't show this error, and how it's shared among the steps is unknown.", "A random 162 steps were searched again on PET-MAD alone, about three times as hard and from another seed. In rev-vdW-DF2 its top was over 0.1 eV lower (about 14% of a typical barrier) in 24, and that much higher in 11. Only 10 of the lower ones were converged saddles that lead to the products, and those were at most 0.5 eV lower.", "As a test of the program alone, VASP made r²SCAN+rVV10 single points on the same structures for 1099 steps of smaller fragments without spin. Its barriers differed from our DFT code's by a mean 0.004 eV (0.6% of their mean size), and by at most 0.03."], "outcome": "On the lowest proposed path DFT found no saddle, and its start relaxed straight to the products. The top is no stationary point: DFT relaxed it with its reacting coordinates held where PET-MAD's path was highest, and with springs on any other bond within the adsorbate that was about to part.", "top_above_the_reactants_eV": {"r²SCAN+rVV10": 0.62, "optB88-vdW": 0.56, "RPBE": 0.34}, "reaction_energy_eV": {"rev-vdW-DF2": -0.48, "r²SCAN+rVV10": -0.49, "optB88-vdW": -0.53, "RPBE": -0.94, "range": "0.46 eV, 75% of their mean size (0.05 eV without RPBE)", "signs": "agree"}, "rates": {"about": "By transition-state theory, at kT/h over the highest in free energy of the top and the two sides, with no tunnelling, diffusion or count of equivalent paths. Where two fragments meet, a constant is per site, and is to be multiplied by both coverages. The adsorbate's atoms vibrate harmonically on a rigid slab, with imaginary modes and those under 50 cm⁻¹ raised to that, which understates the entropy of what is loosely bound.", "°C": [200, 300, 400], "forward": {"rev-vdW-DF2_zero_point_change_to_the_top_eV": 0.0, "rev-vdW-DF2_prefactor_over_the_top_at_300_°C_per_s": "2.3e+13", "log10_rate_constant_per_s": {"rev-vdW-DF2": [6.7, 7.9, 8.8], "r²SCAN+rVV10": [6.7, 7.9, 8.7], "optB88-vdW": [7.3, 8.4, 9.1], "RPBE": [9.7, 10.4, 10.8], "range": [3.0, 2.5, 2.1], "range_without_RPBE": [0.6, 0.5, 0.4]}}, "backward": {"rev-vdW-DF2_zero_point_change_to_the_top_eV": -0.04, "rev-vdW-DF2_prefactor_over_the_top_at_300_°C_per_s": "1.1e+12", "log10_rate_constant_per_s": {"rev-vdW-DF2": [0.7, 2.7, 4.1], "r²SCAN+rVV10": [0.6, 2.6, 4.0], "optB88-vdW": [0.8, 2.8, 4.2], "RPBE": [-1.1, 1.2, 2.8], "range": [1.9, 1.6, 1.4], "range_without_RPBE": [0.2, 0.2, 0.2]}}}, "in_rev-vdW-DF2": {"apart": {"Rh(C2H4)(Cp)*": "Rh to 2 Al and 2 Rh; C to 1 Rh (×2); C to 1 Al and 1 Rh", "Rh(Cp)*": "Rh to 2 Al and 2 Rh", "C2H4*": "C to 1 Rh (×2)"}, "along_the_path": {"top": {"eV_against_the_top_on_the_structures_mesh": 0.0, "parting_Rh1–C2_Å": 2.62, "bonded": "Rh to 2 Al and 2 Rh; C to 1 Rh; C to 1 Al and 1 Rh"}, "after": {"eV_against_the_top_on_the_structures_mesh": -0.42, "parting_Rh1–C2_Å": 3.43, "bonded": "Rh to 2 Al and 2 Rh; C to 1 Rh (×2)"}}, "at_the_top": {"bonds_to_the_slab_Å": {"Rh1–Al(s)": [2.42, 2.46], "Rh1–Rh(s)": [2.81, 2.97], "C2–Rh(s)": [2.19], "C5–Rh(s)": [2.24], "C5–Al(s)": [2.48]}, "own_bonds_Å": {"C2–C5": 1.43, "Rh1–C8": 2.28, "Rh1–C10": 2.21, "C8–C10": 1.44, "Rh1–C12": 2.31, "C10–C12": 1.44, "Rh1–C14": 2.43, "C12–C14": 1.41, "Rh1–C16": 2.4, "C8–C16": 1.42, "C14–C16": 1.44}, "bader_charge_e": -1.03, "bader_charges_e": {"Rh1": -0.6, "C2": -0.14, "C5": -0.26, "C8": -0.08, "C10": -0.1, "C12": -0.08, "C14": -0.08, "C16": -0.09}, "work_function_eV": {"clean": 5.05, "with_it": 4.11}, "d_band_centre_of_the_bonded_atoms_when_clean_eV": -1.61, "largest_move_of_a_slab_atom_Å": 0.29, "wavenumbers_cm-1": "58i 48 53 71 85 114 122 148 169 206 228 311 316 403 534 549 639 750 764 785 798 801 802 826 856 866 913 973 977 997 1032 1036 1101 1134 1165 1243 1321 1323 1377 1393 1418 1429 2904 2994 3039 3062 3122 3129 3137 3144 3151", "structure_Å": "Rh1 0.00 0.00 1.86; C2 1.89 -1.76 2.25; H3 1.75 -2.85 2.33; H4 1.29 -1.24 2.98; C5 3.20 -1.24 1.99; H6 3.42 -0.23 2.34; H7 4.05 -1.94 2.10; C8 -1.64 0.02 3.44; H9 -2.55 -0.56 3.32; C10 -1.41 1.34 2.91; H11 -2.15 1.95 2.41; C12 -0.11 1.78 3.34; H13 0.34 2.74 3.12; C14 0.45 0.74 4.13; H15 1.43 0.77 4.60; C16 -0.49 -0.34 4.19; H17 -0.35 -1.28 4.72; Al(s) 1.11 1.18 0.02; Al(s) -0.70 -1.40 0.01; Rh(s) 2.00 -1.32 0.10; Rh(s) -1.54 1.13 -0.20; Al(s) 4.57 -1.36 -0.07"}}, "notes": ["Another path has a saddle in rev-vdW-DF2, at +0.46 eV from this top."], "run_times": ["a search for a fragment's poses with the learned potential PET-MAD (81 atoms): 723 s on 16 vCPUs (Intel Xeon).", "a search for a step's saddles with the learned potential PET-MAD, 2 runs (81 atoms): 1,162 to 1,795 s each on 16 vCPUs (AMD EPYC, Intel Xeon).", "rev-vdW-DF2 search for a saddle and its ends in our DFT code, with the learned potential PET-MAD choosing the steps, 3 runs (81 atoms): 129 to 1,158 s each on 16 vCPUs (AMD EPYC, Intel Xeon).", "rev-vdW-DF2 relaxation of a slab in our DFT code (64 atoms): 21 s on 16 vCPUs (AMD EPYC).", "rev-vdW-DF2 single point on a slab in our DFT code, with a search for lower electronic states, 3 runs (64 to 81 atoms): 12 to 378 s each on 16 vCPUs (AMD EPYC, Intel Xeon).", "r²SCAN+rVV10 single point on a slab in our DFT code, with a search for lower electronic states, 2 runs (64 to 81 atoms): 72 to 200 s each on 16 vCPUs (AMD EPYC, Intel Xeon).", "optB88-vdW single point on a slab in our DFT code, with a search for lower electronic states, 2 runs (64 to 81 atoms): 21 to 60 s each on 16 vCPUs (AMD EPYC, Intel Xeon).", "RPBE single point on a slab in our DFT code, with a search for lower electronic states, 2 runs (64 to 81 atoms): 18 to 35 s each on 16 vCPUs (AMD EPYC).", "searches for saddles and their ends with a learned potential, and not DFT (81 atoms): 9 s on one shared H100.", "rev-vdW-DF2 force constants of an adsorbate by finite differences in our DFT code, 3 runs (81 atoms): 326 to 1,697 s each on 16 vCPUs (AMD EPYC, Intel Xeon)."]}